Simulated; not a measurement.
{"formula": "Cu3Au2Al", "space_group": "Cmmm", "property": "orbital make-up of the electronic states", "method": {"name": "r²SCAN, with Löwdin's projections of the states", "program": "our DFT code", "known_error": "In our tests on 61 crystals, our DFT code and VASP agreed within 0.05 eV on a centre and 1 point on a share nine times in ten, but another choice of orbitals often changes a share by 10 to 60% of itself, and typically moves a centre by 0.1 eV, or by 0.3 for an early metal's d and 0.7 for a metal's p."}, "notes": ["Our DFT code projects the states on free atoms' orbitals, made orthogonal by Löwdin's method, and our own script averages over energy, so counts and shares are approximate.", "A shell's centre is the mean energy of the middle 80% of its filled states, over all its element's atoms, and its marks are the means around their 10% and 90% points. Its count includes its share of the bonds, so a formally empty shell has one too.", "Energies are from the Fermi level, and states are counted down to −12 eV, or −17 for Al 3p. A shell may have gaps between its marks, so its centre is a mean and needn't be a level. Weight in a distant band can pull a mark far out, and the centre too.", "Densities of states are of both spins, and are converged to about 5%, except beside narrow peaks and in dips. Those at the Fermi level are averaged over about 0.1 eV, so beside a steep edge they take in its tail.", "These states are calculated without spin–orbit coupling, which would split Au 5d."], "caution": "Some of these results are doubtful; see the notes after them.", "values": {"filled_shells": {"Cu 3d": {"electrons_per_atom": 9.8, "centre_eV": -3.09, "lower_mark_eV": -4.8, "upper_mark_eV": -2.2}, "Au 5d": {"electrons_per_atom": 9.7, "centre_eV": -5.0, "lower_mark_eV": -6.7, "upper_mark_eV": -2.5}, "Al 3p": {"electrons_per_atom": 2.7, "centre_eV": -4.23, "lower_mark_eV": -8.0, "upper_mark_eV": -0.6}}, "states_at_the_fermi_level_per_eV_per_atom": 0.29, "mean_states_per_eV_per_atom_in_ranges_from_the_fermi_level": {"−1.5 to 0 eV": 0.33, "−0.3 to 0 eV": 0.31, "0 to 0.3 eV": 0.27, "0 to 1.5 eV": 0.24}, "shares_at_the_fermi_level_percent": {"Al 3p": 23, "Cu 3d": 18, "Au 5d": 10, "the rest": 48}, "states_at_the_fermi_level_per_eV_per_atom_of_its_element": {"Cu 3d": 0.1, "Au 5d": 0.09, "Al 3p": 0.4}}, "structure": {"cell": {"a": 3.993, "b": 12.014, "c": 7.018}, "sites": [["Cu", "4k", 0, 0, 0.2526], ["Cu", "8n", 0, 0.3257, 0.2654], ["Au", "2b", 0.5, 0, 0], ["Au", "2c", 0.5, 0, 0.5], ["Au", "4i", 0, 0.166, 0], ["Al", "4j", 0, 0.1607, 0.5]], "relaxed_in": "r²SCAN", "starting_structure": "a calculated one from the Alexandria database"}, "ground_state": {"method": "r²SCAN", "program": "our DFT code", "energy_above_hull_meV_per_atom": 52, "magnetic_order": "none"}, "notes_on_the_results": {"notes": ["Within 1.5 eV of the Fermi level the density of states, per eV and atom and averaged over about 0.1 eV, is highest (0.40) at −1.30 eV. Within 1.5 eV of the Fermi level it is lowest (0.18) at the upper end of that range.", "The rest of the states lies in shells that aren't named, such as most elements' outer s, or in no orbital, as between the atoms. At the Fermi level it is so large that the named shells are a poor description. Most metals' empty p shells aren't projected on, so their neighbours' counts and shares take in part of that weight.", "The remaining notes are on the crystal's structure and ground state.", "The crystal's relaxation began in space group C2/m with 12 atoms in the primitive cell, and ended within 0.03 Å of the higher symmetry of space group Cmmm."]}, "run_times": {"this_property": ["Our DFT code, r²SCAN single point with density of states (12 atoms, 405 k-points, 2,890-point k-mesh for the density of states): 39 s on 16 vCPUs (AMD EPYC)."]}}